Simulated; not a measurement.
{"material": "I4/mcm Fe₂B(101) on Pnma Cr₃C(001)", "family": "joints between two conductors", "design": {"substrate": "Cr3C", "film": "Fe2B", "fit": 1}, "method": "One abrupt interface between two stoichiometric slabs in vacuum, at 0 K, with the film strained to the substrate. Indices are on the axes of each space group's standard setting. Each crystal was relaxed beforehand in r²SCAN+rVV10 in VASP. The learned potential PET-MAD ranked its faces and endings, and with D3 chose the arrangement, and but for magnetic metals and some other magnets set the film's thinning and inner displacements and each slab's far face, which DFT holds as they are. r²SCAN+rVV10 in our DFT code (PAW, 480 eV, dipole correction) relaxed up to 6 Å on each side of the interface, and the same atoms of each slab alone, for up to three pairs of endings. The values are those of the pair with the highest work of separation less the cost of its two cuts, which is the potential's less what the bare slabs gain in DFT.", "check_against_measurements": {"summary": "The works were compared with published values for 30 pairs. The 6 pairs of solid elements, whose values rest on estimated surface energies, were 0.27 J/m² off (root mean square), but the 24 of a metal on a carbide, nitride or boride, mostly measured as liquid drops and then raised by 28% (the median by which the solid metals' calculated surface energies exceed their liquids' measured surface tensions), were 1.3 J/m² too high on average, and their differences hardly beat predicting none (1.15 against 1.26 J/m²). The work functions of 41 faces, nearly all of elements, were 0.31 eV off, and 0.11 eV too low on average. Works between other compounds, and the distance, are unchecked. About a fifth of the library was added after this comparison: most of its magnets, ordered alloys and semimetals, every crystal of over 24 atoms, and those with Pr, Nd or a noble gas.", "properties": {"work of separation": {"bar": "missed, with an error in a change of 1.18 J/m², against a bar of 0.45 and 1.44 for predicting no change", "least_change_taken_as_resolved": "1.45 J/m²"}, "contact potential": {"bar": "missed, with an error in a change of 0.41 eV, against a bar of 0.30 and 0.82 for predicting no change", "least_change_taken_as_resolved": "0.45 eV"}}}, "warnings": ["Nothing tests how far the two crystals would react in time, or whether this interface could be grown. Other faces, endings or oxygen contents can give very different values."], "substrate": {"formula": "Cr3C", "space_group": "Pnma", "lattice_lengths_A": [5.187, 6.558, 4.47], "face": "(001)", "cells_in_the_ending": 1, "outer_planes_before_relaxing": "Cr₃, Cr₃ at 0.8 Å, C at 1.2 Å, C at 1.9 Å", "on_the_relaxed_bare_face": "each element's outermost atom lies at a depth of 0.0 Å for Cr and 1.1 Å for C", "bare_work_function_eV": 4.44}, "film": {"formula": "Fe2B", "space_group": "I4/mcm", "lattice_lengths_A": [5.081, 5.081, 4.226], "face": "(101)", "cells_in_the_ending": 1, "outer_planes_before_relaxing": "FeB, Fe at 0.5 Å, FeB at 1.8 Å, Fe at 2.2 Å", "on_the_relaxed_bare_face": "each element's outermost atom lies at a depth of 0.0 Å for Fe and 0.4 Å for B", "note": "The lattice lengths are the unstrained crystal's, and the bare levels the strained film's.", "bare_work_function_eV": 4.23}, "fit": "2 cells of Fe₂B(101) on 1 of Cr₃C(001), with [010] along [100], in 34.0 Å² and 90 atoms; the film is strained by +2.1% and −0.8% in the plane and −0.7% along its normal", "values": {"work_of_separation_J_per_m2": 5.84, "shortest_distance_across_A": 2.18, "contact_potential_eV": -0.2}, "standard_errors": {}, "definitions": {"work_of_separation_J_per_m2": "The energy to part the interface into two relaxed slabs, with the film still strained.", "shortest_distance_across_A": "The shortest distance between an atom of the substrate and one of the film.", "contact_potential_eV": "The film's work function less the substrate's, on the bare faces that join."}, "search": ["the learned potential PET-MAD, with D3's dispersion, relaxed 48 placings of 3 pairs of endings, and has a work of separation of 7.06 J/m² for this one", "Cr₃C ends, before relaxing and in one cell of its face, in Cr₃, Cr₃ at 0.8 Å, C at 1.2 Å, C at 1.9 Å", "Fe₂B ends, before relaxing and in one cell of its face, in FeB, Fe at 0.5 Å, FeB at 1.8 Å, Fe at 2.2 Å", "the potential has no spin, and was given Cr in place of Fe", "in the search, ferromagnetic Fe₂B kept its bulk's structure throughout"], "other_endings": ["in the same DFT with Cr₃C ending in C, Cr₃ at 0.4 Å, Cr₃ at 1.2 Å, C at 1.6 Å, which ranks 0.18 J/m² behind: contact potential −0.41 eV and work of separation 5.43 J/m², with a bare work function of 4.65 eV for Cr₃C and B–C nearest across (its joined cell's furthest atom, of Cr, moved 0.30 Å)", "1 more pair of endings gave no result in DFT"], "bonding": "shortest distance across 2.18 Å (B–Cr, the film's atom first); contacts within 1.17 times their covalent radii and 0.7 Å of both atoms' shortest: B–Cr 11.8 per nm² at 2.18–2.40 Å, Fe–Cr 47.0 per nm² at 2.25–2.93 Å", "structure": {"cell_A": [[5.187, 0.0, 0.0], [0.0, 6.558, 0.0], [0.0, 0.0, 38.4]], "symbols": "C C Cr Cr Cr Cr Cr Cr C C Cr Cr Cr Cr Cr Cr C C Cr Cr Cr Cr Cr Cr C C Cr Cr Cr Cr Cr Cr C C Cr Cr Cr Cr Cr Cr C C Cr Cr Cr Cr Cr Cr Fe B Fe Fe B Fe Fe B Fe Fe B Fe Fe B Fe Fe B Fe Fe B Fe Fe B Fe Fe B Fe Fe B Fe Fe B Fe Fe B Fe Fe B Fe Fe B Fe", "substrate_atoms": 48, "positions_from_the_learned_potential_A": [[3.45, 4.92, 7.09], [2.11, 1.64, 7.92], [5.08, 4.92, 7.95], [3.46, 0.28, 7.89], [3.46, 3.01, 7.89], [0.93, 0.34, 8.71], [0.93, 2.94, 8.71], [2.4, 4.92, 8.65], [4.57, 1.64, 9.02], [0.64, 4.92, 9.78], [2.76, 1.64, 10.03], [4.22, 6.2, 10.07], [4.23, 3.64, 10.07], [1.68, 6.19, 10.93], [1.68, 3.65, 10.93], [0.13, 1.64, 10.92], [3.26, 4.92, 11.34], [1.94, 1.64, 11.91], [5.06, 4.92, 12.31], [3.5, 0.36, 12.34], [3.5, 2.92, 12.34], [0.9, 0.36, 13.15], [0.9, 2.92, 13.15], [2.46, 4.92, 13.17], [4.53, 1.64, 13.54], [0.65, 4.92, 14.18], [2.72, 1.64, 14.55], [4.28, 6.2, 14.57], [4.28, 3.64, 14.57], [1.66, 6.17, 15.4], [1.67, 3.68, 15.41], [0.16, 1.64, 15.42], [3.25, 4.92, 15.78], [1.95, 1.61, 16.44], [4.98, 4.92, 16.91], [3.56, 0.33, 16.74], [3.49, 2.95, 16.77], [0.89, 0.3, 17.66], [0.88, 2.94, 17.56], [2.44, 4.99, 17.69], [4.57, 1.65, 17.86], [0.68, 4.91, 18.78], [2.72, 1.46, 18.66], [4.34, 6.16, 19.32], [4.18, 3.63, 19.13], [1.83, 6.05, 20.03], [1.9, 3.45, 19.61], [0.25, 1.68, 19.71], [2.82, 5.45, 31.31], [1.09, 4.13, 31.05], [0.23, 6.1, 30.78], [1.96, 0.83, 29.7], [1.09, 2.79, 29.43], [1.96, 4.76, 29.17], [0.23, 6.05, 28.09], [1.09, 1.45, 27.82], [0.23, 3.41, 27.55], [1.96, 4.71, 26.48], [1.09, 0.11, 26.21], [4.55, 5.35, 25.94], [0.23, 3.37, 24.86], [1.09, 5.33, 24.6], [0.23, 0.73, 24.33], [4.55, 5.31, 23.25], [1.09, 3.99, 22.98], [1.96, 5.95, 22.72], [0.23, 0.69, 21.64], [1.09, 2.65, 21.37], [0.23, 4.61, 21.1], [0.23, 2.17, 31.31], [3.69, 0.86, 31.05], [2.82, 2.82, 30.78], [4.55, 4.11, 29.7], [3.69, 6.07, 29.43], [4.55, 1.48, 29.17], [2.82, 2.77, 28.09], [3.69, 4.73, 27.82], [2.82, 0.14, 27.55], [4.55, 1.43, 26.48], [3.69, 3.39, 26.21], [1.96, 2.07, 25.94], [2.82, 0.09, 24.86], [3.69, 2.05, 24.6], [2.82, 4.01, 24.33], [1.96, 2.03, 23.25], [3.69, 0.71, 22.98], [4.55, 2.67, 22.72], [2.82, 3.97, 21.64], [3.69, 5.93, 21.37], [2.82, 1.33, 21.1]], "relaxed_positions_A": [[3.45, 4.92, 7.09], [2.11, 1.64, 7.92], [5.08, 4.92, 7.95], [3.46, 0.28, 7.89], [3.46, 3.01, 7.89], [0.93, 0.34, 8.71], [0.93, 2.94, 8.71], [2.4, 4.92, 8.65], [4.57, 1.64, 9.02], [0.64, 4.92, 9.78], [2.76, 1.64, 10.03], [4.22, 6.2, 10.07], [4.23, 3.64, 10.07], [1.68, 6.19, 10.93], [1.68, 3.65, 10.93], [0.13, 1.64, 10.92], [3.26, 4.92, 11.34], [1.94, 1.64, 11.91], [5.06, 4.92, 12.31], [3.5, 0.36, 12.34], [3.5, 2.92, 12.34], [0.9, 0.36, 13.15], [0.9, 2.92, 13.15], [2.46, 4.92, 13.17], [4.53, 1.64, 13.54], [0.65, 4.92, 14.18], [2.72, 1.64, 14.55], [4.28, 6.2, 14.57], [4.28, 3.64, 14.57], [1.66, 6.18, 15.41], [1.66, 3.67, 15.4], [0.14, 1.63, 15.42], [3.24, 4.92, 15.77], [1.95, 1.62, 16.43], [4.99, 4.95, 16.87], [3.54, 0.34, 16.78], [3.5, 2.94, 16.76], [0.88, 0.33, 17.68], [0.87, 2.95, 17.54], [2.44, 4.95, 17.65], [4.57, 1.67, 17.94], [0.64, 4.89, 18.69], [2.67, 1.57, 18.65], [4.22, 6.12, 19.36], [4.2, 3.56, 19.09], [1.78, 6.05, 20.02], [1.85, 3.49, 19.63], [0.26, 1.76, 19.81], [2.83, 5.41, 31.37], [1.1, 4.09, 31.11], [0.23, 6.05, 30.84], [1.97, 0.79, 29.76], [1.1, 2.75, 29.49], [1.97, 4.71, 29.23], [0.23, 6.0, 28.15], [1.1, 1.41, 27.88], [0.23, 3.37, 27.61], [1.97, 4.66, 26.54], [1.1, 0.07, 26.27], [4.56, 5.32, 26.01], [0.23, 3.35, 24.91], [1.1, 5.32, 24.67], [0.21, 0.72, 24.39], [4.57, 5.27, 23.33], [1.11, 3.93, 23.0], [1.93, 5.93, 22.76], [0.19, 0.63, 21.75], [1.17, 2.69, 21.56], [0.14, 4.55, 21.17], [0.23, 2.13, 31.37], [3.69, 0.81, 31.11], [2.83, 2.77, 30.84], [4.56, 4.07, 29.76], [3.69, 6.03, 29.49], [4.56, 1.43, 29.23], [2.83, 2.72, 28.15], [3.69, 4.69, 27.88], [2.83, 0.09, 27.61], [4.56, 1.38, 26.54], [3.69, 3.35, 26.27], [1.96, 2.04, 26.0], [2.83, 0.06, 24.91], [3.69, 2.04, 24.67], [2.81, 3.99, 24.37], [1.98, 1.97, 23.33], [3.66, 0.65, 23.0], [4.54, 2.63, 22.75], [2.87, 4.02, 21.66], [3.67, 6.01, 21.5], [2.89, 1.46, 21.08]], "largest_force_eV_per_A": 0.061}, "run_times": ["structure search with the learned potential PET-MAD and D3 (90 atoms): 228 s on 16 vCPUs (AMD EPYC).", "r²SCAN+rVV10 relaxation of a slab in our DFT code, 7 runs (42 to 90 atoms): 88 to 2,576 s each on 16 vCPUs (AMD EPYC, Intel Xeon).", "r²SCAN+rVV10 single point of a slab in our DFT code, 6 runs (42 to 90 atoms): 38 to 799 s each on 16 vCPUs (AMD EPYC).", "r²SCAN+rVV10 single point of a slab in our DFT code, with no result: 13,712 s on 16 vCPUs (AMD EPYC)."]}